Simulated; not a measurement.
{"molecule": "TaFCl4", "what": "How tetrachlorofluorotantalum ionises, takes up an electron and breaks into ions, in the gas", "formula": "Cl4FTa", "about": "Each species is calculated as one molecule in vacuum, in its lowest form found. Molecules are chosen to fill series, and some have never been made.", "series": ["The ions of MFCl4, in the gas", "The ions of TaCl4X, in the gas", "The ions of TaF₅₋ₙClₙ, in the gas", "The ions of TaFClₙ, in the gas", "Ions by the loss of F from MFCl4, in the gas", "Ions by the loss of X from TaCl4X, in the gas", "Ions by the loss of F from TaF₅₋ₙClₙ, in the gas", "Ions by the loss of F from TaFClₙ, in the gas", "Ions by the loss of Cl from MFCl4, in the gas", "Ions by the loss of Cl from TaCl4X, in the gas", "Ions by the loss of Cl from TaF₅₋ₙClₙ, in the gas", "Ions by the loss of Cl from TaFClₙ, in the gas"], "method": {"program": "PySCF 2.15.1, with density fitting. Our own code converges most of its orbitals, by direct minimisation, moves the atoms, and does some of its sums in a faster order.", "structures": "Relaxed in ωB97X-D3(BJ) and def2-TZVP (def2-SVP on C and H past 12 atoms), with core potentials beyond Kr, and with diffuse s and p functions for an anion. Differences of its forces gave the harmonic vibrations. Hirshfeld's charges and spins rest on spherical, spin-restricted Hartree–Fock atoms in their ground configurations, with fractional fillings.", "search": "A neutral's shapes, conformers and spins were searched with the learned potential OrbMol-v2, and then with DFT. Each ion was relaxed in its likely spins, first in def2-SVP, from the neutral's structure, from forms that the potential proposed and, with up to 8 atoms, from stretched and bent ones. It's the lowest form that any start reached, even if its bonds changed. Other isomers weren't searched for, and may lie lower.", "energies": "Differences of single points on those structures, with all electrons and scalar relativity (X2C), in x2c-TZVPPall with diffuse s, p and d functions (on H, x2c-TZVPall with a diffuse s). Each electronic state is the lowest found in ωB97X-D3(BJ), and the other methods start from it. Open shells are unrestricted, and so is a singlet where that was found to lower it. The main method is ωB97M-V, whose VV10 term is added after convergence, and B2GP-PLYP is a double hybrid. Each species has the spin that is lowest in ωB97M-V, unless all three other functionals put another lower. PBE0, and r²SCAN more so, tend to spread a hole or an extra electron too widely, which makes such ions too stable. An anion counts only if it holds its electron, in ωB97M-V and at its own structure, since the energy of one that doesn't depends on the basis.", "CCSD(T)": "On BHandHLYP's determinant of the same state, in x2c-QZVPPall with diffuse s to f functions (on H, x2c-TZVPPall with diffuse s and p). The empty orbitals are cut to the natural ones with fillings over about 10⁻⁴, and MP2 adds the rest. The valence is correlated, with the outer core of groups 1 to 12 and the filled d shell of groups 13 and 14. It isn't extrapolated to a complete basis.", "shared_terms": "Every method's value includes the same spin–orbit shift, from two-component X2C with Boettger's screening, in a split-valence basis, with 30% exact and 70% non-collinear Slater exchange, whose spin part is scaled where a transition metal's spin would otherwise change. In tests that scaling itself lowered a state by up to 0.14 eV (2% of an ionisation energy), and which states had it isn't recorded. The shift can also miss much of a degenerate level's lowering, which matters most in small radicals of heavy metals. Adiabatic values and thresholds are for 0 K, with the same unscaled zero-point energies. Vertical ones have none. An affinity is positive where the anion lies below the neutral.", "neutrals_whose_search_was_refined_in_PBE0-D3(BJ)_in_dft": ["TaFCl4", "TaCl4", "TaFCl3"]}, "checks_against_measurements": ["On 24 measured vertical ionisation energies of transition metals' compounds (d⁰ and d¹⁰ halides and oxides, metallocenes and two carbonyls), ωB97M-V is off by a mean of 0.22 eV (2.3%), which passes the limit of 5% that was set beforehand, as do its trends. It had no case like this one, so this counts as unchecked.", "On 23 measured adiabatic ionisation energies of transition metals' compounds (small oxides, carbonyls, Cp compounds and three monofluorides), ωB97M-V is off by a mean of 0.22 eV (2.9%), which passes the limit of 5% that was set beforehand, as do its trends. It had no case like this one, so this counts as unchecked.", "On 36 measured adiabatic electron affinities of transition metals' compounds (mostly oxides and carbonyls, with only two halides), ωB97M-V is off by a mean of 0.20 eV (9.8%), which passes the limit of 12% that was set beforehand, as do its trends. It had no case like this one, so this counts as unchecked.", "On 14 measured vertical detachment energies (two thirds of them of metal halides' closed-shell anions), ωB97M-V is off by a mean of 0.13 eV (2.7%), but that is too few to judge. It gave no value for 1 more. Its mean signed error is -2.0%, and its largest is 0.22 eV. Its differences between related molecules are 17% off, and 5 of the 5 that are clearly not zero have the right sign. The other methods' mean errors are PBE0-D3(BJ) 11.1% on 14, r²SCAN-D4 15.0% on 14, B2GP-PLYP-D3(BJ) 5.4% on 14, CCSD(T) 1.2% on 14.", "On 16 measured thresholds of dissociative ionisation (of halomethanes, three hydrides and three carbonyls), ωB97M-V is off by a mean of 0.25 eV (2.1%), which passes the limit of 3% that was set beforehand, as do its trends. It had no case like this one, so this counts as unchecked.", "Vertical affinities and the other thresholds have no check of their own."], "check_of_the_search": "120 of these molecules, of up to 25 atoms, were drawn at random and calculated again from other starts, with twice the search. Of 63 main-group ones, 59 kept their ionisation energies and adiabatic affinity within 0.05 eV (about 0.5% of an ionisation energy), and in 1 a value changed by over 0.2 eV or only one search found the ion. Of 57 with a transition metal, 54 kept their ionisation energies and adiabatic affinity within 0.05 eV (about 0.5% of an ionisation energy), and in none a value changed by over 0.2 eV or only one search found the ion.", "check_in_a_second_code": "Psi4 1.11 repeated ωB97M-V's single points for 56 small molecules drawn at random, from its own first guess and with no search for the electronic state. Of 99 adiabatic ionisation energies and affinities, 88 agree within 0.02 eV (about 0.2% of an ionisation energy, or 1% of an affinity), and 9 differ by over 0.1 eV. In 8 of those Psi4's total energies are the higher, as they would be if it stopped in a higher state. The median difference is 0.3 meV. ", "doubts": ["Some of these results are doubtful; see the notes after them."], "ionisation": {"vertical_ionisation_energy": {"eV": {"ωB97M-V": 11.54, "PBE0-D3(BJ)": 11.22, "r²SCAN-D4": 10.96, "B2GP-PLYP-D3(BJ)": 11.47, "CCSD(T)": 11.55}, "agreement": "They agree on its sign, and span 0.59 eV (5% of ωB97M-V's).", "of_which_eV": {"spin–orbit": -0.02}}, "adiabatic_ionisation_energy": {"eV": {"ωB97M-V": 10.49, "PBE0-D3(BJ)": 10.32, "r²SCAN-D4": 10.28, "B2GP-PLYP-D3(BJ)": 10.46, "CCSD(T)": 10.55}, "agreement": "They agree on its sign, and span 0.27 eV (3% of ωB97M-V's).", "of_which_eV": {"zero-point": 0.0, "spin–orbit": -0.02}}, "the_ion's_relaxation_from_the_neutral's_structure_in_ωB97M-V_eV": -1.06, "the_orbital_that_is_emptied_in_ωB97M-V": {"percent_on": {"Cl 3p": 99}, "rms_radius_Å": 2.0, "without_that_electron_it_is_a": "doublet"}}, "attachment": {"vertical_electron_affinity": {"eV": {"ωB97M-V": 1.99, "PBE0-D3(BJ)": 1.83, "r²SCAN-D4": 1.65, "B2GP-PLYP-D3(BJ)": 1.75, "CCSD(T)": 1.84}, "agreement": "They agree on its sign, and span 0.34 eV (17% of ωB97M-V's).", "of_which_eV": {"spin–orbit": 0.13}}, "adiabatic_electron_affinity": {"eV": {"ωB97M-V": 2.64, "PBE0-D3(BJ)": 2.42, "r²SCAN-D4": 2.25, "B2GP-PLYP-D3(BJ)": 2.39, "CCSD(T)": 2.51}, "agreement": "They agree on its sign, and span 0.39 eV (15% of ωB97M-V's).", "of_which_eV": {"zero-point": 0.03, "spin–orbit": 0.04}}, "anion's_vertical_detachment_energy": {"eV": {"ωB97M-V": 2.99, "PBE0-D3(BJ)": 2.77, "r²SCAN-D4": 2.57, "B2GP-PLYP-D3(BJ)": 2.71, "CCSD(T)": 2.81}, "agreement": "They agree on its sign, and span 0.42 eV (14% of ωB97M-V's).", "of_which_eV": {"spin–orbit": 0.05}}, "the_ion's_relaxation_from_the_neutral's_structure_in_ωB97M-V_eV": -0.72, "the_extra_electron's_orbital_in_the_relaxed_anion_in_ωB97M-V": {"percent_on": {"Ta 5d": 67, "Cl 3p": 26, "beyond the free atoms' filled and partly filled shells": 8}, "rms_radius_Å": 1.7, "without_that_electron_it_is_a": "singlet"}}, "breaking": {"a_threshold_is": "The least energy that an electron has to bring, for two parts at rest in their lowest forms. An ion can appear later than that, since no barrier or rate of breaking is calculated, and attachment happens only at the molecule's resonances, which aren't calculated either. A negative threshold means that the step gives out energy. To break a bond into neutrals or an ion pair, an electron usually has to excite the molecule first, which can take several eV more than the energy given. Only the breaks that are listed were calculated, and another, such as one within a ligand or the loss of H2 or HX, may need less.", "breaks": [{"parts": [{"species": "TaCl4", "name": "tantalum tetrachloride", "spins": {"TaCl4": "doublet", "TaCl4⁺": "singlet", "TaCl4⁻": "triplet"}, "in_ωB97M-V_eV": {"adiabatic ionisation energy": 7.26, "adiabatic electron affinity": 1.92}}, {"species": "F", "name": "fluorine atom", "spins": {"F": "doublet", "F⁺": "triplet", "F⁻": "singlet"}, "in_ωB97M-V_eV": {"adiabatic ionisation energy": 17.43, "adiabatic electron affinity": 3.34}}], "thresholds": [{"bond dissociation energy at 0 K": "TaFCl4 → TaCl4 + F", "eV": {"ωB97M-V": 5.27, "PBE0-D3(BJ)": 5.24, "r²SCAN-D4": 5.51, "B2GP-PLYP-D3(BJ)": 5.4, "CCSD(T)": 5.36}, "agreement": "They agree on its sign, and span 0.27 eV (5% of ωB97M-V's).", "of_which_eV": {"zero-point": -0.07, "spin–orbit": -0.03}}, {"dissociative ionisation": "e⁻ + TaFCl4 → TaCl4⁺ + F + 2 e⁻", "eV": {"ωB97M-V": 12.53, "PBE0-D3(BJ)": 12.37, "r²SCAN-D4": 12.53, "B2GP-PLYP-D3(BJ)": 12.42, "CCSD(T)": 12.49}, "agreement": "They agree on its sign, and span 0.16 eV (1% of ωB97M-V's).", "of_which_eV": {"zero-point": -0.05, "spin–orbit": -0.01}, "dissociation_energy_of_TaFCl4⁺_into_these_in_ωB97M-V_eV": 2.04}, {"dissociative ionisation": "e⁻ + TaFCl4 → TaCl4 + F⁺ + 2 e⁻", "eV": {"ωB97M-V": 22.7, "PBE0-D3(BJ)": 22.67, "r²SCAN-D4": 23.03, "B2GP-PLYP-D3(BJ)": 22.77, "CCSD(T)": 22.69}, "agreement": "They agree on its sign, and span 0.36 eV (2% of ωB97M-V's).", "of_which_eV": {"zero-point": -0.07, "spin–orbit": -0.03}, "dissociation_energy_of_TaFCl4⁺_into_these_in_ωB97M-V_eV": 12.21}, {"dissociative attachment": "e⁻ + TaFCl4 → TaCl4⁻ + F", "eV": {"ωB97M-V": 3.35, "PBE0-D3(BJ)": 3.45, "r²SCAN-D4": 3.81, "B2GP-PLYP-D3(BJ)": 3.65, "CCSD(T)": 3.54}, "agreement": "They agree on its sign, and span 0.46 eV (14% of ωB97M-V's).", "of_which_eV": {"zero-point": -0.11, "spin–orbit": -0.05}, "dissociation_energy_of_TaFCl4⁻_into_these_in_ωB97M-V_eV": 5.99}, {"dissociative attachment": "e⁻ + TaFCl4 → TaCl4 + F⁻", "eV": {"ωB97M-V": 1.94, "PBE0-D3(BJ)": 2.02, "r²SCAN-D4": 2.22, "B2GP-PLYP-D3(BJ)": 2.04, "CCSD(T)": 2.02}, "agreement": "They agree on its sign, and span 0.28 eV (14% of ωB97M-V's).", "of_which_eV": {"zero-point": -0.07, "spin–orbit": -0.02}, "dissociation_energy_of_TaFCl4⁻_into_these_in_ωB97M-V_eV": 4.58}, {"ion pair": "e⁻ + TaFCl4 → TaCl4⁺ + F⁻ + e⁻", "eV": {"ωB97M-V": 9.19, "PBE0-D3(BJ)": 9.15, "r²SCAN-D4": 9.24, "B2GP-PLYP-D3(BJ)": 9.07, "CCSD(T)": 9.15}, "agreement": "They agree on its sign, and span 0.17 eV (2% of ωB97M-V's).", "of_which_eV": {"zero-point": -0.05, "spin–orbit": -0.01}}]}, {"parts": [{"species": "TaFCl3", "name": "trichlorofluorotantalum", "spins": {"TaFCl3": "doublet", "TaFCl3⁺": "singlet", "TaFCl3⁻": "singlet"}, "in_ωB97M-V_eV": {"adiabatic ionisation energy": 7.33, "adiabatic electron affinity": 1.99}}, {"species": "Cl", "name": "chlorine atom", "spins": {"Cl": "doublet", "Cl⁺": "triplet", "Cl⁻": "singlet"}, "in_ωB97M-V_eV": {"adiabatic ionisation energy": 12.99, "adiabatic electron affinity": 3.59}}], "thresholds": [{"bond dissociation energy at 0 K": "TaFCl4 → TaFCl3 + Cl", "eV": {"ωB97M-V": 3.75, "PBE0-D3(BJ)": 3.83, "r²SCAN-D4": 3.98, "B2GP-PLYP-D3(BJ)": 3.92, "CCSD(T)": 3.82}, "agreement": "They agree on its sign, and span 0.23 eV (6% of ωB97M-V's).", "of_which_eV": {"zero-point": -0.05, "spin–orbit": -0.08}}, {"dissociative ionisation": "e⁻ + TaFCl4 → TaFCl3⁺ + Cl + 2 e⁻", "eV": {"ωB97M-V": 11.08, "PBE0-D3(BJ)": 11.05, "r²SCAN-D4": 11.1, "B2GP-PLYP-D3(BJ)": 11.06, "CCSD(T)": 11.04}, "agreement": "They agree on its sign, and span 0.06 eV (1% of ωB97M-V's).", "of_which_eV": {"zero-point": -0.02, "spin–orbit": -0.07}, "dissociation_energy_of_TaFCl4⁺_into_these_in_ωB97M-V_eV": 0.59}, {"dissociative ionisation": "e⁻ + TaFCl4 → TaFCl3 + Cl⁺ + 2 e⁻", "eV": {"ωB97M-V": 16.73, "PBE0-D3(BJ)": 16.8, "r²SCAN-D4": 17.01, "B2GP-PLYP-D3(BJ)": 16.81, "CCSD(T)": 16.72}, "agreement": "They agree on its sign, and span 0.29 eV (2% of ωB97M-V's).", "of_which_eV": {"zero-point": -0.05, "spin–orbit": -0.05}, "dissociation_energy_of_TaFCl4⁺_into_these_in_ωB97M-V_eV": 6.24}, {"dissociative attachment": "e⁻ + TaFCl4 → TaFCl3⁻ + Cl", "eV": {"ωB97M-V": 1.76, "PBE0-D3(BJ)": 2.08, "r²SCAN-D4": 2.22, "B2GP-PLYP-D3(BJ)": 2.07, "CCSD(T)": 1.77}, "agreement": "They agree on its sign, and span 0.46 eV (26% of ωB97M-V's).", "of_which_eV": {"zero-point": -0.07, "spin–orbit": -0.13}, "dissociation_energy_of_TaFCl4⁻_into_these_in_ωB97M-V_eV": 4.4}, {"dissociative attachment": "e⁻ + TaFCl4 → TaFCl3 + Cl⁻", "eV": {"ωB97M-V": 0.16, "PBE0-D3(BJ)": 0.31, "r²SCAN-D4": 0.41, "B2GP-PLYP-D3(BJ)": 0.42, "CCSD(T)": 0.3}, "agreement": "They agree on its sign, and span 0.26 eV (162% of ωB97M-V's).", "of_which_eV": {"zero-point": -0.05, "spin–orbit": -0.04}, "dissociation_energy_of_TaFCl4⁻_into_these_in_ωB97M-V_eV": 2.8}, {"ion pair": "e⁻ + TaFCl4 → TaFCl3⁺ + Cl⁻ + e⁻", "eV": {"ωB97M-V": 7.49, "PBE0-D3(BJ)": 7.53, "r²SCAN-D4": 7.53, "B2GP-PLYP-D3(BJ)": 7.55, "CCSD(T)": 7.52}, "agreement": "They agree on its sign, and span 0.06 eV (1% of ωB97M-V's).", "of_which_eV": {"zero-point": -0.02, "spin–orbit": -0.03}}]}], "notes": ["In ωB97M-V the lowest dissociative ionisation here is e⁻ + TaFCl4 → TaFCl3⁺ + Cl + 2 e⁻, at 11.08 eV. It's the lowest in the other methods too.", "In ωB97M-V the lowest dissociative attachment here is e⁻ + TaFCl4 → TaFCl3 + Cl⁻, at 0.16 eV. It's the lowest in the other methods too."]}, "structures": [{"species": "TaFCl4", "spin": "singlet", "in_ωB97X-D3(BJ)": {"parts": [{"part": "Ta", "count": 1, "Hirshfeld_charge_e": 0.67}, {"part": "F", "count": 1, "distances_Å": {"Ta–F": 1.875}, "Hirshfeld_charge_e": -0.21}, {"part": "Cl", "count": 3, "distances_Å": {"Ta–Cl": 2.268}, "Hirshfeld_charge_e": -0.1}, {"part": "Cl", "count": 1, "distances_Å": {"Ta–Cl": 2.312}, "Hirshfeld_charge_e": -0.17}], "angles_degrees": {"Cl–Ta–Cl": [91, 120], "Cl–Ta–F": [89, 180]}, "zero_point_energy_eV": 0.207, "harmonic_wavenumbers_cm⁻¹": "68 70 150 150 164 219 220 368 418 424 424 661", "atoms_Å": "Ta 0.000 0.000 0.000; F 0.640 0.228 -1.747; Cl -2.109 -0.065 -0.833; Cl -0.792 -0.282 2.154; Cl 1.221 -1.906 0.145; Cl 0.940 1.988 0.556"}}, {"species": "TaFCl4⁺", "spin": "doublet", "⟨S²⟩_in_ωB97M-V": 0.76, "starts_relaxed": {"by the learned potential": 21, "by DFT": 9}, "in_ωB97X-D3(BJ)": {"parts": [{"part": "Ta", "count": 1, "Hirshfeld_charge_e": 0.78, "Hirshfeld_spin": 0.01}, {"part": "F", "count": 1, "distances_Å": {"Ta–F": 1.826}, "Hirshfeld_charge_e": -0.14, "Hirshfeld_spin": 0.0}, {"part": "Cl", "count": 1, "distances_Å": {"Ta–Cl": 2.383}, "Hirshfeld_charge_e": 0.13, "Hirshfeld_spin": 0.49}, {"part": "Cl", "count": 1, "distances_Å": {"Ta–Cl": 2.411}, "Hirshfeld_charge_e": 0.11, "Hirshfeld_spin": 0.5}, {"part": "Cl", "count": 2, "distances_Å": {"Ta–Cl": 2.203}, "Hirshfeld_charge_e": 0.06, "Hirshfeld_spin": 0.0}], "angles_degrees": {"Cl–Ta–Cl": [64, 96, 97, 110, 123, 125], "Cl–Ta–F": [86, 101, 150]}, "zero_point_energy_eV": 0.209, "harmonic_wavenumbers_cm⁻¹": "22 107 125 130 181 192 253 276 392 472 480 740", "atoms_Å": "Ta 0.000 0.000 0.000; F 0.187 0.269 -1.796; Cl -2.338 -0.117 -0.445; Cl -1.426 -0.326 1.917; Cl 1.246 -1.792 0.300; Cl 1.032 1.778 0.796"}}, {"species": "TaFCl4⁻", "spin": "doublet", "⟨S²⟩_in_ωB97M-V": 0.75, "starts_relaxed": {"by the learned potential": 21, "by DFT": 10}, "in_ωB97X-D3(BJ)": {"parts": [{"part": "Ta", "count": 1, "Hirshfeld_charge_e": 0.47, "Hirshfeld_spin": 0.78}, {"part": "F", "count": 1, "distances_Å": {"Ta–F": 1.871}, "Hirshfeld_charge_e": -0.23, "Hirshfeld_spin": 0.0}, {"part": "Cl", "count": 2, "distances_Å": {"Ta–Cl": 2.415}, "Hirshfeld_charge_e": -0.35, "Hirshfeld_spin": 0.06}, {"part": "Cl", "count": 2, "distances_Å": {"Ta–Cl": 2.341}, "Hirshfeld_charge_e": -0.26, "Hirshfeld_spin": 0.05}], "angles_degrees": {"Cl–Ta–Cl": [91, 113, 177], "Cl–Ta–F": [89, 123, 124]}, "zero_point_energy_eV": 0.181, "harmonic_wavenumbers_cm⁻¹": "66 83 127 129 137 145 230 304 316 363 367 651", "atoms_Å": "Ta 0.000 0.000 0.000; F 0.090 1.287 -1.355; Cl -2.153 -0.681 -0.855; Cl -0.941 0.420 2.101; Cl 0.816 -2.182 -0.231; Cl 2.160 0.751 0.775"}}], "notes_on_the_results": {"doubts": ["The singlet of TaCl4⁻ lies too close to its triplet to be sure of its spin.", "In ωB97M-V, TaFCl3⁻ is a mixture of spins (⟨S²⟩ is 0.18, against 0.00 for a pure singlet), and no energy is corrected for that."]}, "run_times": ["ωB97X-D3(BJ) relaxations of a neutral species, with its vibrations, and its single points in four functionals and with spin–orbit coupling, and its ions at that structure, its Hartree–Fock orbitals and its dipole in small fields, in PySCF, 3 runs (5 to 6 atoms): 616 to 790 s each on 8 vCPUs (AMD EPYC).", "CCSD(T) in a quadruple-zeta basis, in PySCF, 6 runs (6 atoms): 334 to 5,893 s each on 32 vCPUs (AMD EPYC, Intel Xeon).", "search over the ions' shapes, conformers and spins, with the learned potential OrbMol-v2, 3 runs (5 to 6 atoms): 25 to 31 s each on 4 vCPUs (AMD EPYC).", "ωB97X-D3(BJ) relaxations of a cation, with its vibrations, and its single points in four functionals and with spin–orbit coupling, in PySCF, 3 runs (5 to 6 atoms): 286 to 888 s each on 8 vCPUs (AMD EPYC).", "ωB97X-D3(BJ) relaxations of an anion, with its vibrations, and its single points in four functionals and with spin–orbit coupling, in PySCF, 3 runs (5 to 6 atoms): 1,113 to 1,667 s each on 8 vCPUs (AMD EPYC, Intel Xeon).", "CCSD(T) in a quadruple-zeta basis, in PySCF, 12 runs (5 atoms): 299 to 4,240 s each on 16 vCPUs (AMD EPYC, Intel Xeon).", "ωB97X-D3(BJ) relaxations of a neutral species, with its vibrations, and its single points in four functionals and with spin–orbit coupling, and its ions at that structure, its Hartree–Fock orbitals and its dipole in small fields, in PySCF, 2 runs (1 atoms): 14 to 20 s each on 4 vCPUs (AMD EPYC).", "CCSD(T) in a quadruple-zeta basis, in PySCF, 6 runs (1 atoms): 6 to 10 s each on 4 vCPUs (AMD EPYC).", "ωB97X-D3(BJ) relaxations of a cation, with its vibrations, and its single points in four functionals and with spin–orbit coupling, in PySCF, 2 runs (1 atoms): 10 to 14 s each on 4 vCPUs (AMD EPYC).", "ωB97X-D3(BJ) relaxations of an anion, with its vibrations, and its single points in four functionals and with spin–orbit coupling, in PySCF, 2 runs (1 atoms): 13 s each on 4 vCPUs (AMD EPYC)."]}